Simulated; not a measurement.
{"material": "amorphous Y₂O₃", "defect": "Nb in place of Y", "method": "These results are calculated by density functional theory, in the hybrid HSE06 unless a key names another functional. The film is modelled by 6 periodic cells, with no surface, which were chosen from 12 for a low energy and a wide gap. First the learned potential PET-MAD-S 1.6 quenched them from the melt at about 600 K/ps, with springs to keep hot anions from pairing. r²SCAN then aged each by keeping whichever of over 100 local disturbances lowered it, and r²SCAN+rVV10 relaxed it to zero stress. Plain r²SCAN then relaxed its atoms once more. Each site is a random Y atom of a cell. The film only relaxes about the defect, and isn't melted or annealed with it, so an impurity that was there during growth may be bonded otherwise. Our plane-wave PAW DFT code relaxed each charge at fixed volume and spin, first in r²SCAN (500 eV) from distorted starts and from the neighbouring charges' structures, and then in HSE06 (450 eV) from the best of those, at the k-point (¼, ¼, ¼), with Γ too for the band edges. Spin–orbit coupling and zero-point motion are left out. Charged cells have Kumagai and Oba's correction, and vertical levels that of Gake et al., both in our own code, with the film's dielectric constants from perturbation theory in r²SCAN, at Γ in one to three of its cells.", "known_error": "In our tests, mostly on vacancies, H and main-group guests in oxides and nitrides, a site's thermodynamic level in HSE06 moved by 0.05 eV in VASP at the same structures (root mean square), by 0.2 in a cell four times as large, and by 0.2 with 60% more starts, which moved a mean of six sites by 0.1. Most hardly moved, and a few by 1 eV or more. Those starts moved HSE06's vertical levels by 0.4 eV, and formation energies in both HSE06 and r²SCAN by 0.2, apart from two sites in Si₃N₄. Where we compared them, HSE06's gaps of such cells lay from about 1.5 eV under measured ones (SiO₂ and AlN) to about 1 over (Nb₂O₅), so whether a level near an edge is in a real film's gap isn't settled.", "check_against_measurements": "In HSE06, eleven vertical levels in amorphous oxides were 0.9 eV from measured absorption, photoemission and detrapping energies (root mean square), which misses our bar of 0.6, though an absorption also has the attraction that these leave out. The error in a change was 1.2 eV, against 2.1 for predicting none. HSE06's thermodynamic levels in two silicate glasses failed against redox potentials in melts: under 80% of pairs were in order, and changes were worse than predicting none. A melt compensates each charge and these cells don't, and the errors follow the defect's charge, by about 1 eV for each unit.", "definitions": "A level is the Fermi level at which two relaxed charges are equal in energy, whatever barrier lies between them. A vertical level keeps the atoms of its first charge, and has no attraction between electron and hole. Each method's edges are its own highest filled and lowest empty levels of the same cell with nothing added. They can be tail states, and they and the film's own traps can lie on the miscoordinated atoms that a fast quench leaves. U is the level at which a charge gains an electron less that at which it loses one. It is given only at sites where every carrier is on or beside the defect, and the spin on the Nb changes in both steps with no bond between anions made or broken, so its mean needn't be the difference of the mean levels. A carrier counts as spread if under about half of it lies in a sphere of 15 atoms' volume. So small a cell can't hold a shallow, hydrogen-like state. A state with no unpaired electron is spin-restricted. Each method has its own state of each charge, which is the lowest that it found, except that one with a spread carrier has to be 0.7 eV lower to count, and one with a carrier trapped elsewhere 0.5 eV. Charges that weren't tried can be lower, as the film itself can trap further carriers. A bond is any contact within 0.45 Å of the covalent radii's sum that no third atom bridges at over 80°. Formation energies have the Fermi level at the method's own valence edge, and exchange atoms with bcc Nb and hcp Y. They leave out what the glass itself gained, where undoing the defect shows a gain. If the Nb held all the change, its formal valence would be the charge plus 3. An atom's spin or share is that in its Voronoi cell.", "charges_tried": ["+2", "+1", "0", "−1"], "site": "4 of 6", "place_angstrom": [7.03, 8.42, 2.4], "bonds_of_the_Y_that_was_there_in_r2scan": "O at 2.13, O at 2.17, O at 2.25, O at 2.25, O at 2.26 Å", "the_host_cells_atoms_by_number_of_bonds_in_r2scan": {"O": {"3": 7, "4": 48, "5": 8}, "Y": {"5": 6, "6": 29, "7": 7}}, "structure_before_relaxing_made_from_the_r2scan_host": {"lattice_angstrom": [[11.594, -0.158, -0.03], [-0.158, 11.712, -0.091], [-0.03, -0.091, 11.628]], "positions_angstrom": {"O1": [4.39, 6.68, 3.9], "O2": [10.88, 5.79, 2.07], "O3": [1.93, 5.05, 7.48], "O4": [9.68, 0.1, 11.37], "O5": [0.72, 8.98, 9.62], "O6": [5.37, 1.79, 9.56], "O7": [0.29, 10.9, 3.52], "O8": [0.18, 8.76, 1.19], "O9": [7.73, 2.77, 11.01], "O10": [10.01, 2.57, 5.03], "O11": [1.14, 5.57, 4.32], "O12": [6.66, 1.87, 1.87], "O13": [0.48, 2.6, 2.66], "O14": [7.68, 0.02, 6.76], "O15": [8.54, 6.79, 9.41], "O16": [3.58, 3.66, 2.06], "O17": [2.38, 5.71, 10.26], "O18": [1.54, 11.53, 9.18], "O19": [6.56, 8.72, 9.88], "O20": [8.72, 8.84, 0.97], "O21": [1.76, 1.7, 5.58], "O22": [1.97, 10.77, 6.44], "O23": [4.76, 10.24, 6.23], "O24": [10.82, 11.15, 5.95], "O25": [6.28, 10.77, 0.53], "O26": [9.21, 3.2, 2.23], "O27": [9.63, 9.56, 9.36], "O28": [0.84, 0.33, 0.73], "O29": [6.23, 0.5, 4.26], "O30": [7.48, 0.05, 9.66], "O31": [5.68, 4.64, 11.5], "O32": [7.42, 6.74, 3.65], "O33": [5.56, 7.8, 0.81], "O34": [5.82, 6.02, 9.13], "O35": [4.19, 10.88, 9.27], "O36": [10.77, 8.25, 3.87], "O37": [3.43, 8.11, 9.63], "O38": [5.31, 9.52, 3.33], "O39": [3.22, 0.29, 3.03], "O40": [2.27, 8.83, 3.68], "O41": [8.28, 9.53, 3.79], "O42": [7.39, 3.72, 4.83], "O43": [11.19, 6.35, 10.61], "O44": [7.76, 6.03, 6.47], "O45": [10.81, 8.04, 6.69], "O46": [4.17, 4.03, 8.59], "O47": [10.67, 3.0, 10.52], "O48": [2.32, 2.97, 11.19], "O49": [10.62, 0.36, 8.65], "O50": [9.75, 0.49, 2.88], "O51": [7.94, 8.93, 6.53], "O52": [10.19, 5.5, 5.2], "O53": [8.29, 3.45, 8.44], "O54": [8.42, 5.64, 0.22], "O55": [2.51, 6.45, 1.53], "O56": [10.79, 5.18, 8.13], "O57": [5.07, 7.06, 6.66], "O58": [4.27, 4.22, 5.29], "O59": [1.73, 2.42, 8.47], "O60": [4.15, 0.89, 0.37], "O61": [2.11, 7.94, 6.68], "O62": [3.02, 9.3, 0.65], "O63": [4.23, 1.31, 7.05], "Y64": [3.68, 6.21, 8.37], "Y65": [5.33, 0.02, 2.38], "Y66": [9.11, 1.6, 9.6], "Y67": [3.55, 0.23, 5.35], "Y68": [3.92, 8.02, 2.21], "Y69": [0.77, 7.26, 2.89], "Y70": [1.0, 4.16, 9.49], "Y71": [9.22, 10.59, 7.34], "Y72": [4.72, 9.48, 10.86], "Y73": [3.13, 3.23, 6.86], "Y74": [3.54, 4.79, 0.21], "Y75": [6.14, 3.82, 9.36], "Y76": [6.92, 7.51, 7.88], "Y77": [3.85, 8.34, 5.41], "Y78": [6.1, 5.54, 5.08], "Y79": [0.47, 6.19, 6.41], "Y80": [2.49, 9.68, 8.36], "Y81": [11.37, 10.82, 10.29], "Y82": [10.52, 1.73, 1.11], "Y83": [9.99, 10.01, 2.58], "Y84": [6.73, 6.69, 10.93], "Y85": [9.45, 4.77, 9.9], "Y86": [1.67, 7.62, 11.09], "Y87": [0.85, 0.73, 7.45], "Y88": [3.23, 1.34, 9.87], "Y89": [10.04, 7.06, 0.66], "Y90": [11.47, 1.03, 4.34], "Y91": [8.06, 10.09, 10.83], "Y92": [10.78, 4.19, 3.5], "Y93": [8.01, 1.88, 3.8], "Y94": [0.48, 9.55, 5.36], "Y95": [1.67, 10.49, 1.93], "Y96": [2.44, 1.93, 1.51], "Y97": [6.29, 1.05, 11.37], "Y98": [8.94, 4.13, 6.38], "Y99": [6.71, 10.37, 5.14], "Y100": [7.39, 3.91, 1.21], "Y101": [3.11, 4.91, 3.69], "Y102": [10.52, 7.62, 8.84], "Y103": [9.03, 7.47, 5.1], "Y104": [5.82, 0.15, 8.03], "Nb105": [7.03, 8.42, 2.4]}}, "gap_in_hse06_ev": 5.15, "gap_in_r2scan_ev": 4.18, "levels": [{"charges": "+2/+1", "above_valence_edge_in_hse06_ev": 3.46, "below_conduction_edge_in_hse06_ev": 1.69, "above_valence_edge_in_r2scan_ev": 2.76}, {"charges": "+1/0", "above_valence_edge_in_hse06_ev": 4.49, "below_conduction_edge_in_hse06_ev": 0.67, "above_valence_edge_in_r2scan_ev": 3.68}, {"charges": "0/−1", "above_valence_edge_in_hse06_ev": 4.31, "below_conduction_edge_in_hse06_ev": 0.84, "above_valence_edge_in_r2scan_ev": 3.41}, {"charges": "+1/−1", "above_valence_edge_in_hse06_ev": 4.4, "below_conduction_edge_in_hse06_ev": 0.75, "above_valence_edge_in_r2scan_ev": 3.54}], "vertical_levels": [{"from_charge": "+2", "to_charge": "+1", "above_valence_edge_in_hse06_ev": 4.72, "below_conduction_edge_in_hse06_ev": 0.43}, {"from_charge": "+1", "to_charge": "+2", "above_valence_edge_in_hse06_ev": 2.19, "below_conduction_edge_in_hse06_ev": 2.96}, {"from_charge": "+1", "to_charge": "0", "above_valence_edge_in_hse06_ev": 5.47, "below_conduction_edge_in_hse06_ev": -0.32, "notes_on_hse06": ["Here it lies within the conduction band."]}, {"from_charge": "0", "to_charge": "+1", "above_valence_edge_in_hse06_ev": 2.97, "below_conduction_edge_in_hse06_ev": 2.18}, {"from_charge": "−1", "to_charge": "0", "above_valence_edge_in_hse06_ev": 3.13, "below_conduction_edge_in_hse06_ev": 2.02}], "u_by_charge_in_hse06_ev": {"+1": 1.03, "0": -0.18}, "states_in_hse06": [{"charge": "+2", "unpaired_electrons": 0, "lowest_of_the_charges_tried_at_fermi_levels": "below 3.46 eV", "formation_energy_in_r2scan_ev": -2.74, "correction_included_in_hse06_ev": 0.35, "bonds_of_the_added_Nb": "O at 1.79, O at 1.92, O at 1.96, O at 2.00, O at 2.00 Å", "unpaired_electrons_tried_in_either_method": [0], "starts": {"HSE06": 1, "r²SCAN": 9}, "largest_force_ev_per_angstrom": 0.017, "relaxed_positions_of_atoms_that_moved_over_0.15_angstrom": {"O1": [4.39, 6.57, 4.02], "O3": [2.05, 4.95, 7.53], "O6": [5.16, 2.0, 9.49], "O23": [4.71, 10.22, 6.04], "O29": [6.46, 0.42, 4.11], "O32": [7.69, 7.0, 3.19], "O33": [5.87, 7.89, 1.02], "O38": [5.6, 9.29, 3.28], "O41": [8.21, 9.63, 3.58], "O46": [4.91, 4.34, 7.51], "O56": [10.94, 5.23, 8.24], "O58": [4.05, 3.87, 4.98], "O61": [2.21, 7.8, 6.85], "O63": [4.26, 1.24, 6.87], "Y65": [5.39, 0.15, 2.31], "Y67": [3.41, 0.14, 5.3], "Y68": [4.04, 7.92, 2.26], "Y75": [6.21, 3.91, 9.2], "Y78": [5.73, 5.14, 5.54], "Y88": [3.13, 1.22, 9.98], "Y97": [6.21, 1.19, 11.27], "Y101": [3.02, 4.91, 3.56], "Nb105": [7.18, 8.52, 2.41]}}, {"charge": "+1", "unpaired_electrons": 1, "carriers": "on or beside the defect", "lowest_of_the_charges_tried_at_fermi_levels": "above 3.46 eV and below 4.40 eV", "formation_energy_in_r2scan_ev": 0.03, "correction_included_in_hse06_ev": 0.07, "bonds_of_the_added_Nb": "O at 1.80, O at 2.02, O at 2.06, O at 2.10, O at 2.13 Å", "atoms_with_most_spin": [{"atom": "Nb105", "spin": 0.71}], "unpaired_electrons_tried_in_either_method": [1], "starts": {"HSE06": 1, "r²SCAN": 14}, "largest_force_ev_per_angstrom": 0.012, "relaxed_positions_of_atoms_that_moved_over_0.15_angstrom": {"O3": [2.05, 4.95, 7.52], "O6": [5.16, 2.0, 9.49], "O23": [4.72, 10.22, 6.07], "O25": [6.24, 10.89, 0.43], "O29": [6.43, 0.43, 4.12], "O32": [7.66, 6.9, 3.2], "O33": [5.75, 7.93, 0.88], "O38": [5.53, 9.43, 3.22], "O46": [4.92, 4.34, 7.51], "O56": [10.94, 5.22, 8.22], "O58": [4.06, 3.89, 4.97], "O59": [1.88, 2.37, 8.48], "O61": [2.22, 7.8, 6.86], "O63": [4.27, 1.24, 6.86], "Y67": [3.42, 0.14, 5.3], "Y68": [4.07, 7.97, 2.26], "Y75": [6.21, 3.91, 9.21], "Y78": [5.73, 5.17, 5.54], "Y88": [3.14, 1.22, 9.98], "Y97": [6.2, 1.18, 11.28], "Y101": [3.04, 4.94, 3.56]}}, {"charge": "0", "unpaired_electrons": 2, "carriers": "on or beside the defect", "formation_energy_in_r2scan_ev": 3.7, "bonds_of_the_added_Nb": "O at 1.92, O at 2.04, O at 2.08, O at 2.14, O at 2.29 Å", "atoms_with_most_spin": [{"atom": "Nb105", "spin": 1.29}, {"atom": "O32", "spin": 0.1, "from_the_added_atom_angstrom": 1.9, "bonds": "Nb at 1.92, Y at 2.40, Y at 2.44 Å"}], "other_minima": [{"uncorrected_energy_over_this_in_hse06_ev": 0.01, "unpaired_electrons": 0}, {"uncorrected_energy_over_this_in_hse06_ev": 0.25, "unpaired_electrons": 2}, {"uncorrected_energy_over_this_in_hse06_ev": 0.42, "unpaired_electrons": 0}], "unpaired_electrons_tried_in_either_method": [0, 2], "starts": {"HSE06": 5, "r²SCAN": 26}, "largest_force_ev_per_angstrom": 0.006, "relaxed_positions_of_atoms_that_moved_over_0.15_angstrom": {"O1": [4.38, 6.56, 4.06], "O2": [11.13, 5.71, 2.05], "O3": [2.05, 4.94, 7.53], "O6": [5.15, 1.99, 9.49], "O15": [8.49, 6.72, 9.26], "O20": [8.79, 8.98, 0.9], "O23": [4.71, 10.2, 6.08], "O25": [6.24, 10.9, 0.4], "O29": [6.45, 0.44, 4.12], "O30": [7.41, 0.18, 9.63], "O32": [8.26, 6.96, 2.78], "O33": [5.79, 7.92, 0.89], "O38": [5.51, 9.53, 3.16], "O43": [11.04, 6.48, 10.75], "O44": [7.67, 6.04, 6.3], "O46": [4.92, 4.31, 7.51], "O56": [10.98, 5.24, 8.26], "O58": [4.04, 3.85, 4.97], "O59": [1.88, 2.36, 8.48], "O61": [2.23, 7.78, 6.91], "O62": [3.12, 9.22, 0.74], "O63": [4.26, 1.22, 6.86], "Y67": [3.42, 0.11, 5.3], "Y68": [4.13, 7.95, 2.29], "Y75": [6.21, 3.9, 9.21], "Y78": [5.7, 5.15, 5.55], "Y88": [3.13, 1.2, 9.99], "Y89": [9.9, 7.01, 0.96], "Y97": [6.2, 1.18, 11.27], "Y101": [3.02, 4.92, 3.56]}}, {"charge": "−1", "unpaired_electrons": 1, "carriers": "on or beside the defect", "lowest_of_the_charges_tried_at_fermi_levels": "above 4.40 eV", "formation_energy_in_r2scan_ev": 7.11, "correction_included_in_hse06_ev": 0.05, "bonds_of_the_added_Nb": "O at 1.82, O at 2.03, O at 2.07, O at 2.16, Y at 3.35 Å", "atoms_with_most_spin": [{"atom": "Nb105", "spin": 0.85}], "other_minima": [{"uncorrected_energy_over_this_in_hse06_ev": 0.37, "unpaired_electrons": 3}], "unpaired_electrons_tried_in_either_method": [1, 3], "starts": {"HSE06": 3, "r²SCAN": 26}, "largest_force_ev_per_angstrom": 0.025, "relaxed_positions_of_atoms_that_moved_over_0.15_angstrom": {"O1": [4.36, 6.46, 4.09], "O6": [5.26, 1.89, 9.28], "O8": [0.34, 8.63, 1.2], "O9": [8.25, 2.56, 11.45], "O12": [6.53, 2.08, 1.96], "O13": [0.26, 2.58, 2.54], "O16": [3.45, 3.5, 1.95], "O17": [2.54, 5.63, 10.28], "O23": [4.69, 10.22, 6.09], "O25": [6.28, 11.09, 0.41], "O26": [8.96, 3.41, 2.49], "O28": [1.15, 0.01, 0.59], "O30": [7.5, 0.24, 9.63], "O31": [5.73, 3.67, 11.2], "O32": [7.87, 6.82, 3.23], "O33": [5.52, 5.95, 1.1], "O34": [5.7, 6.05, 9.43], "O38": [5.57, 8.96, 3.5], "O40": [2.2, 8.83, 3.86], "O41": [8.22, 9.72, 3.64], "O42": [7.24, 3.6, 5.22], "O46": [4.8, 4.43, 7.48], "O47": [10.81, 3.08, 10.4], "O50": [9.59, 0.59, 2.9], "O58": [4.11, 3.81, 4.93], "O59": [1.88, 2.36, 8.42], "O61": [2.29, 7.76, 6.89], "O62": [3.28, 9.09, 0.8], "O63": [4.24, 1.26, 6.83], "Y65": [5.32, 0.31, 2.22], "Y67": [3.47, 0.14, 5.25], "Y68": [4.4, 7.59, 2.11], "Y70": [1.11, 4.07, 9.52], "Y72": [4.72, 9.67, 10.89], "Y73": [3.14, 3.15, 6.72], "Y74": [3.8, 4.67, 0.2], "Y75": [6.14, 3.9, 9.04], "Y78": [5.71, 5.18, 5.57], "Y82": [10.01, 1.93, 1.18], "Y84": [6.76, 6.88, 11.1], "Y88": [3.2, 1.19, 9.87], "Y89": [10.07, 7.07, 0.81], "Y91": [8.01, 10.25, 10.86], "Y93": [7.85, 1.97, 3.92], "Y95": [1.82, 10.32, 1.97], "Y96": [2.24, 1.85, 1.37], "Y97": [6.27, 1.42, 11.23], "Y100": [7.22, 4.13, 1.26], "Y101": [3.03, 4.82, 3.51], "Nb105": [7.26, 8.36, 2.48]}}]}